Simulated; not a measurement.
{"formula": "Rb8Bi2Se", "space_group": "Immm", "property": "refractive index and optical absorption", "method": {"name": "r²SCAN with spin–orbit coupling, by independent particles, with the shift that would give HSE06's gap without the coupling, and without excitons, local fields or phonons", "program": "dft", "known_error": "In our tests it missed 15 measured gaps of compounds of Tl, Pb or Bi by 0.4 eV on average, mostly too low, and eight refractive indices were 4% too high."}, "notes": ["Each transition is smeared by 0.1 eV, which limits how well an onset is placed.", "The remaining notes are on the crystal's structure and ground state.", "The ground state's two gaps alone don't show whether spin–orbit coupling has inverted the bands.", "Without spin–orbit coupling, the gap in r²SCAN+rVV10 of a compound of Pb, Bi or Po can be far wider than the real one, as it is in PbTe and Bi₂Te₃.", "With spin–orbit coupling a gap in r²SCAN+rVV10 is usually too narrow, unless the bands are inverted, so it needn't be nearer the real one than the gap without."], "structure": {"cell": {"a": 6.215, "b": 8.336, "c": 18.841}, "sites": [["Rb", "4g", 0, 0.255, 0], ["Rb", "4i", 0, 0, 0.1979], ["Rb", "8l", 0, 0.2468, 0.3585], ["Bi", "4j", 0.5, 0, 0.3236], ["Se", "2b", 0, 0.5, 0.5]], "relaxed_in": "r²SCAN+rVV10", "starting_structure": "a calculated one from the Alexandria database"}, "values": {"refractive_index_at_long_wavelengths": 2.71, "electronic_permittivity": 7.36, "refractive_index_at_589_nm": 2.66, "refractive_index_at_589_nm_by_polarisation": {"along a": 2.48, "along b": 2.86, "along c": 2.63}, "birefringence_at_long_wavelengths": 0.08, "birefringence_at_589_nm": 0.376, "abbe_number": null, "onset_of_direct_absorption_at_1_per_μm_eV": 0.55, "onset_above_band_gap_eV": 0.27, "onset_of_direct_absorption_at_10_per_μm_eV": 1.71, "direct_absorption_at_589_nm_per_μm": 23, "efficiency_of_an_ideal_solar_cell_0.5_μm_thick_by_direct_absorption_percent": 3.8}, "ground_state": {"method": "r²SCAN+rVV10", "program": "dft", "energy_above_hull_meV_per_atom": 17, "magnetic_order": "none"}, "notes_on_the_results": {"notes": ["Every transition is moved up by 0.11 eV, which without the coupling would make the least direct gap 0.66 eV, as in HSE06. The coupling narrows r²SCAN's least direct gap by 0.27 eV, to 0.28 eV, which the shift makes 0.39 eV. It narrows r²SCAN's band gap by 0.30 eV, and the same change turns the 0.58 eV in HSE06 into 0.28 eV.", "Some polarisation reaches 1 per μm at 0.51 eV, and at 0.62 eV all of them do, a spread of 0.11 eV. By axis, it is first reached at 0.51 eV along a, 0.55 eV along b and 0.62 eV along c.", "Up to 7 eV, the mean ε₂, smoothed by 0.1 eV, has peaks of 5.5 at 2.1 eV and 5.7 at 3.3 eV.", "Light of 589 nm lies above the direct gap, so the index there is the real part of a complex one, which we haven't tested and which can change fast with the wavelength. The mean index doesn't rise from 656 nm to 486, where it is 2.87 and 2.43, so it has no Abbe number.", "Sunlight (AM1.5G) offers 69.0 mA/cm² above the band gap of 0.28 eV, of which a film 500 nm thick on a mirror, with no reflection at its front, absorbs 63.7 by direct transitions. With only the radiative loss of a perfect absorber with that gap, a film's efficiency would be 3.8%.", "Without the coupling, by the same functional and shift, absorption would reach 1 per μm at 0.81 eV, which is 0.23 eV above its band gap of 0.58 eV; the spread between polarisations would be 0.32 eV; at 589 nm the absorption would be 14 per μm and the index 2.99; a film's efficiency would be 15.5%."]}, "run_times": {"this_property": ["r²SCAN single point, 2 runs (11 atoms): 9 s (24 k-points) and 29 s (72 k-points) on 4 vCPUs (Intel Xeon).", "r²SCAN single point with band energies (11 atoms, 48 k-points, bands at 63 k-points): 18 s on 16 vCPUs (Intel Xeon).", "r²SCAN single point with band energies (11 atoms, 48 k-points, bands at 11 k-points): 30 s on 4 vCPUs (Intel Xeon).", "HSE06 single point with band energies (11 atoms, 48 k-points, bands at 2 k-points): 26 s on 32 vCPUs (Intel Xeon).", "r²SCAN+SOC single point with band energies (11 atoms, 36 k-points, with a search for the band edges over many further k-points): 27 s on 16 vCPUs (Intel Xeon).", "r²SCAN+SOC ground state and band symmetries (11 atoms, 4×4×4 k-mesh): 98 s on 16 vCPUs (Intel Xeon).", "r²SCAN+SOC single point with independent-particle optics (11 atoms, 135 k-points, 1,080-point k-mesh for the optics, 280 bands): 17 min on 16 vCPUs (Intel Xeon).", "r²SCAN single point with independent-particle optics (11 atoms, 135 k-points, 1,080-point k-mesh for the optics, 140 bands): 2.0 min on 16 vCPUs (Intel Xeon).", "r²SCAN single point with independent-particle optics (11 atoms, 72 k-points, 140 bands, k·p interpolation between the k-points): 1.9 min on 4 vCPUs (Intel Xeon).", "Together these used 6.2 vCPU-hours."]}}